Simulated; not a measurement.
{"formula": "SrAg5In2", "space_group": "Immm", "property": "relaxed structure and formation energy", "method": {"name": "r²SCAN", "program": "dft", "known_error": "On alloys and other crystals with few anions or none in our tests, it missed measured formation enthalpies by 0.05 eV per atom and volumes by 1.5% on average. Its competing phases and elements may have used any of our builds. Put on one zero, their energies agreed within 0.13 meV per atom in nine of ten, but about one magnetic run in fifty ended in another state."}, "notes": ["A learned potential took the relaxation's first steps, and DFT finished it. No distortion of lower symmetry was looked for, except any that an order of spins or orbitals brings, so the crystal may be unstable against one.", "The hull is built from a list of measured and predicted phases of these elements, in the same method. Most of those were relaxed by a learned potential and then loosely by DFT, which in a few left the potential's cell as it was.", "In our tests the cohesive energies of 22 transition metals missed by 0.4 eV per atom on average, and a compound carries its elements' errors in proportion.", "The states at the Fermi level are averaged over about 0.1 eV.", "A label such as Ag1 counts that element's sites, in the structure's order.", "The formation energy is relative to fcc Sr (ferromagnetic in r²SCAN, unlike the real metal; the moments lower that metal by about 8 meV per Sr atom), fcc Ag and tetragonal In.", "Our list of phases has no other structure of this formula, so none was compared."], "values": {"formation_energy_eV_per_atom": -0.151, "energy_above_hull_meV_per_atom": 82, "cohesive_energy_eV_per_atom": 2.77, "band_gap_eV": 0.0, "states_at_fermi_level_per_eV_per_atom": 0.37, "unenhanced_sommerfeld_coefficient_mJ_per_K2_per_mol_of_atoms": 0.86, "density_g_per_cm3": 7.78, "volume_Å3_per_atom": 22.86, "magnetic_order": "none", "dimensions_of_bonding": 3, "is_polar": false, "nearest_neighbours_Å": {"Ag–In": 2.76, "Sr–Ag": 3.48}, "neighbours": {"Sr": "10 Ag (8 at 3.48 and 2 at 3.77 Å) and 4 In at 3.56 Å", "Ag1": "2 In at 2.86 Å, 8 Ag at 2.92 Å and 2 Sr at 3.77 Å", "Ag2": "3 In (1 at 2.76 and 2 at 2.92 Å), 4 Ag (1 at 2.82, 1 at 2.86 and 2 at 2.92 Å) and 2 Sr at 3.48 Å", "In": "7 Ag (2 at 2.76, 1 at 2.86 and 4 at 2.92 Å) and 2 Sr at 3.56 Å"}, "lowest_mixture_of_other_formulas": [{"formula": "Ag", "share_of_atoms": 0.625}, {"formula": "SrIn2", "space_group": "P6_3/mmc", "share_of_atoms": 0.375, "formation_energy_eV_per_atom": -0.621, "structure_is_from": "the Materials Project"}], "energy_above_that_mixture_meV_per_atom": 82}, "structure": {"cell": {"a": 4.24, "b": 7.546, "c": 11.431}, "sites": [["Sr", "2a", 0, 0, 0], ["Ag", "2d", 0.5, 0, 0.5], ["Ag", "8l", 0, 0.187, 0.3749], ["In", "4j", 0.5, 0, 0.25]], "relaxed_in": "r²SCAN", "before_relaxation": {"source": "a calculated one from the Alexandria database", "space_group": "Immm", "cell": {"a": 4.124, "b": 7.804, "c": 11.617}, "sites": [["Sr", "2a", 0, 0, 0], ["Ag", "2d", 0.5, 0, 0.5], ["Ag", "8l", 0, 0.1904, 0.3745], ["In", "4j", 0.5, 0, 0.2471]]}}, "notes_on_the_results": {"notes": ["No lower state came from starting with parallel spins."]}, "run_times": {"relaxation_and_ground_state": ["The learned potential PET-MAD, first guess at the structure, which DFT may not use (8 atoms): 16 s on 4 vCPUs (AMD EPYC).", "r²SCAN single point, 5 runs (8 atoms): from 8 s (192 k-points, light settings) to 22 s (192 k-points, spin-polarised, light settings) on 4 vCPUs, summing to 81 s.", "r²SCAN relaxation, 2 runs (8 atoms): 12 s (288 k-points, 5 steps) and 17 s (540 k-points, 4 steps) on 16 vCPUs (Intel Xeon).", "r²SCAN single point with band energies (8 atoms, 288 k-points, bands at 192 k-points): 14 s on 16 vCPUs (Intel Xeon).", "Together these used 18 vCPU-minutes."]}}